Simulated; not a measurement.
{"formula": "ThSiSe", "space_group": "I4/mmm", "property": "surface energy and work function", "of": {"face": "(0 0 1)", "termination": "Se, with Th at 1.04 Å beneath it as cut"}, "method": {"name": "r²SCAN on a slab", "program": "dft", "known_error": "In our r²SCAN tests, work functions were 0.2 eV too low on average and up to 0.7 (37 faces of 16 crystals), and five elements' mean surface energies within 21% of measurement; compounds' are untested."}, "notes": ["The surface stress is rough: in our test on one face of a metal, it went from 0.8 to 1.9 N/m with the mesh and the thickness.", "The cut breaks 12.5 Th–Se (3.21 Å) bonds per nm², for the two new faces together.", "The slab is bare and stoichiometric. A learned potential (PET-OMat) chose its cut and starting positions, from which r²SCAN relaxed it, with its middle held. A reconstruction may have been missed, and no other thickness was tried.", "The values leave out spin–orbit coupling.", "The remaining notes are on the crystal's structure and ground state.", "A real form can lie above another if it is made at high pressure or temperature. DFT can also misrank two forms, as r²SCAN puts rutile above anatase, and hcp Co above bcc."], "caution": "Some of these results are doubtful; see the notes after them.", "values": {"surface_energy_J_per_m2": 0.34, "work_function_eV": 4.6, "tensile_surface_stress_averaged_over_directions_N_per_m": 2.3, "outer_atoms_move_out_from_slab_middle_A": {"Se": 0.07}}, "structure": {"cell": {"a": 4.002, "c": 17.745}, "sites": [["Th", "4e", 0, 0, 0.1302], ["Si", "4c", 0, 0.5, 0], ["Se", "4e", 0, 0, 0.3113]], "relaxed_in": "r²SCAN", "starting_structure": "a calculated one from the Materials Project", "slab": {"atoms": 12, "thickness_A": 17.7, "surface_cell": {"a": 4.0, "b": 4.0, "gamma": 90.0}}}, "ground_state": {"method": "r²SCAN", "program": "dft", "energy_above_hull_meV_per_atom": 18, "magnetic_order": "none"}, "notes_on_the_results": {"notes": ["The atoms of so soft a crystal can stay where the learned potential left them, with forces under the limit, so the outer atoms' moves are unsure.", "The remaining notes are on the crystal's structure and ground state.", "The crystal lies 18 meV per atom above another structure of this formula, one from our own calculations in space group Imm2."]}, "run_times": {"this_property": ["The learned potential PET-OMat, first guess at the structure, which DFT may not use (6 atoms): 8 s on 4 vCPUs (AMD EPYC).", "The learned potential PET-OMat, screening and relaxations of candidate slabs, 3 runs (at most 112 atoms): from 36 s (1 face) to 2.0 min (12 faces) on 16 vCPUs (AMD EPYC), summing to 4.0 min.", "r²SCAN relaxation in a fixed cell, 5 runs (cell with vacuum): from 11 s (12 atoms, 81 k-points, 4 steps) to 2.8 min (60 atoms, 18 k-points, 10 steps) on 16 vCPUs, summing to 7.8 min.", "r²SCAN single point, 4 runs: from 34 s (12 atoms, 196 k-points, cell with vacuum) to 74 s (6 atoms, 1,400 k-points) on 4 vCPUs (AMD EPYC), summing to 3.7 min.", "r²SCAN single point, 6 runs: from 29 s (12 atoms, 840 k-points) to 2.5 min (60 atoms, 42 k-points, cell with vacuum) on 16 vCPUs (AMD EPYC), summing to 8.3 min.", "Together these used 5.6 vCPU-hours.", "These runs were for 5 cuts of its faces together."]}}